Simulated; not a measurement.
{"material": "HfPt₃ on AlGaN₂(000-1)", "family": "contacts to nitride semiconductors", "design": {"semiconductor": "AlGaN2", "face": "(000-1)", "contact": "HfPt3"}, "name": "HfPt₃ on AlGaN₂(000-1)", "semiconductor": "AlGaN2", "semiconductor_face": "(000-1)", "contact": "HfPt3", "contact_structure": "relaxed from COD 1523507", "contact_space_group": "P6_3/mmc", "spin": "none, so any magnetic order is left out", "terminating_element": null, "segregated_element": null, "method": "Periodic cells of alternating semiconductor and contact, each with two interfaces and its own orientation of the contact, which takes the strain. The learned potential PET-MAD chose each cell's endings and arrangement. Our DFT code then relaxed all but the semiconductor's middle in r²SCAN (PAW, 480 eV). A barrier joins r²SCAN's Fermi level to the bulk's HSE06 band edges through the electrostatic potential in that middle, with spin–orbit coupling in the valence edge. It is the named face's, and the interface energy is the mean of that face's and the opposite one's. The interface energy is against the bulk semiconductor and the strained contact, whose strain energy is the learned potential's, at the chemical potentials given, which are in the middle of any range that is left free, and against the pure element for any added atoms. That with no reservoir has each cell at the potentials that favour it least, of those that the two crystals allow with the difference between the two mixed elements held as given. A relaxation has settled once its forces are under 0.12 eV/Å and the next step promises under 0.03 eV, or once they are under 0.35 eV/Å and two steps have gained under 0.03 eV.", "check_against_measurements": {"summary": "This method failed its comparison with measurements on such contacts. Against published electron barriers of 13 contacts on GaN and AlN, it was 1.16 eV off (root mean square), though studies of n-type and p-type layers differ by more than that among themselves. Within one study, the difference between two contacts was 1.00 eV off, which is worse than the 0.42 eV of predicting none. AlGaN₂, BN, most compounds and interface energies are unchecked. That comparison came before the search was made to favour stoichiometric faces, and a rerun of most of its cases was still worse than predicting none. The calculated gaps of GaN and AlN are 3.15 and 5.61 eV, against a measured 3.43 (Liu et al., MRS Proceedings) and 6.02 (Physical Review B 82, 075208, 2010). So these values are this method's, and aren't known to be a real contact's.", "properties": {}}, "notes": ["across this face the ordered alloy is a stack of pure planes, and each face is tried with only three of its four endings, so which parent compound's layer the contact meets, and a surplus of up to a plane, needn't be a preference", "on this polar face the barrier is rough, as the potential's slope in the semiconductor's middle is followed in a straight line to the face", "every interface is clean and at 0 K; the search lets the outer 3 to 4 Å of each crystal mix, which for a reactive metal can take up most or all of the contact, as that may be only 11 Å thick", "the search is short and can miss the lowest arrangement, and the barriers have no image lowering or band bending", "the k-mesh is shifted to leave out the zone's centre, so states at a band's very edge aren't sampled; a negative barrier means that the Fermi level lies in the band, and its size is rough", "VASP supplied the band edges' small steps from the k-mesh to the true extrema, and the spin–orbit shift", "the two mixed elements' chemical potentials differ as the energies of formation of AlN and GaN do, or as nearly as the contact allows", "in choosing the cells, any more or less N than a stoichiometric face has was priced at whichever end of the semiconductor's range of chemical potentials favours it least", "AlGaN₂ is an ordered crystal, which stands for the alloy with equal parts", "the search could add or remove outer atoms, so the element that meets the contact needn't be the one that usually ends this face"], "electron_barrier_eV": 2.43, "hole_barrier_eV": 1.76, "hse06_band_gap_eV": 4.18, "interface_energy_J_per_m2": 2.06, "interface_energy_with_no_reservoir_J_per_m2": 2.3, "values_are": "means over the cells", "cells_without_a_result": 0, "barrier_standard_error_eV": 0.19, "barrier_standard_error_is": "from the 0.27 eV by which such a contact's cells usually scatter", "chemical_potentials_against_the_elements_eV": {"Al": -2.6, "Ga": -0.65, "N": -0.65, "Hf": -2.3, "Pt": -0.77}, "cells": [{"contact_face": "(0001)", "contact_strains_percent": [-3.9, -3.9], "area_angstrom2": 25.7, "formula": "Al15Ga12Hf7N27Pt20", "electron_barrier_eV": 2.35, "hole_barrier_eV": 1.84, "interface_energy_J_per_m2": 1.86, "rough_electron_barrier_at_the_opposite_face_eV": 1.77, "k_mesh": [6, 6, 1], "largest_force_eV_per_angstrom": 0.093, "relaxation_settled": true, "thickest_mixed_layer_angstrom": 0.0, "contact_atoms": 27, "contact_atoms_over_3.6_angstrom_from_the_semiconductors": 20, "structure_from_the_learned_potential": {"lattice_angstrom": [[4.718, 2.724, 0.0], [-4.718, 2.724, 0.0], [0.601, -1.079, 39.883]], "species": ["Hf", "Pt", "Pt", "Pt", "Pt", "Pt", "Pt", "Hf", "N", "Al", "Al", "Al", "N", "N", "Ga", "Ga", "Ga", "N", "N", "N", "Al", "Al", "Al", "N", "N", "N", "Ga", "Ga", "Ga", "N", "N", "N", "Al", "Al", "Al", "N", "N", "N", "Ga", "Ga", "Ga", "N", "N", "N", "Al", "Al", "Al", "N", "N", "N", "Ga", "Ga", "Ga", "N", "N", "N", "Al", "Al", "Al", "N", "N", "N", "Pt", "Pt", "Hf", "Pt", "Pt", "Hf", "Pt", "Hf", "Pt", "Pt", "Pt", "Pt", "Pt", "Pt", "Hf", "Hf", "Pt", "Pt", "Pt"], "cartesian_positions_angstrom": [[-3.142, 3.632, -15.343], [3.931, 2.264, -15.373], [1.572, 3.641, -15.372], [-0.775, 2.271, -15.37], [-1.55, 3.614, -12.891], [0.79, 2.298, -12.892], [0.76, 4.984, -12.895], [-1.573, 0.908, -13.093], [3.148, 3.629, -10.099], [-4.639, 2.697, -10.506], [1.516, 2.668, -10.507], [-1.586, 2.8, -10.505], [0.002, 3.629, -9.858], [-3.143, 3.63, -9.821], [0.0, 3.631, -7.907], [1.573, 0.907, -7.889], [-1.573, 0.907, -7.974], [-1.569, 2.704, -7.282], [1.587, 2.735, -7.282], [-0.018, 5.454, -7.282], [-1.57, 2.716, -5.376], [-0.007, 0.002, -5.377], [1.58, 2.728, -5.376], [-3.145, 3.63, -4.822], [-1.573, 0.907, -4.806], [0.0, 3.631, -4.819], [-3.145, 3.632, -2.846], [-1.573, 0.908, -2.846], [0.0, 3.632, -2.846], [-1.573, 2.724, -2.178], [0.0, 0.0, -2.178], [1.573, 2.724, -2.178], [-1.573, 2.724, -0.286], [0.0, 0.0, -0.286], [1.573, 2.724, -0.286], [-3.145, 3.632, 0.286], [-1.573, 0.908, 0.286], [0.0, 3.632, 0.286], [-3.145, 3.632, 2.252], [-1.573, 0.908, 2.252], [0.0, 3.632, 2.252], [-1.573, 2.724, 2.919], [0.0, 0.0, 2.919], [1.573, 2.724, 2.919], [-1.571, 2.724, 4.813], [0.002, 0.0, 4.81], [1.574, 2.724, 4.814], [-3.146, 3.63, 5.389], [-1.57, 0.907, 5.387], [0.0, 3.633, 5.386], [-0.001, 3.638, 7.347], [-1.566, 0.91, 7.348], [-3.149, 3.627, 7.352], [1.572, 2.727, 8.0], [-1.569, 2.727, 8.012], [-0.003, 5.444, 8.033], [1.597, 2.717, 9.88], [-1.579, 2.717, 9.906], [-0.0, 0.004, 9.942], [-3.136, 3.627, 10.408], [-1.581, 0.919, 10.43], [0.007, 3.62, 10.506], [1.519, 0.993, 12.527], [-1.624, 0.982, 12.554], [0.165, 3.273, 12.536], [-0.142, 1.16, 14.862], [2.191, 2.508, 14.86], [-2.502, 2.491, 14.959], [-0.17, 3.901, 15.061], [3.733, 2.581, 17.276], [1.388, 3.912, 17.37], [1.379, 1.212, 17.313], [-0.961, 2.555, 17.371], [-0.179, 1.186, 19.718], [2.182, 2.548, 19.719], [-0.182, 3.916, 19.733], [-2.54, 2.553, 19.751], [0.604, 2.554, 22.067], [-1.749, 1.182, 22.121], [-4.127, 2.555, 22.126], [-1.75, 3.928, 22.128]]}, "structure_relaxed_in_r2scan": {"lattice_angstrom": [[4.718, 2.724, 0.0], [-4.718, 2.724, 0.0], [0.595, -1.077, 39.863]], "species": ["Hf", "Pt", "Pt", "Pt", "Pt", "Pt", "Pt", "Hf", "N", "Al", "Al", "Al", "N", "N", "Ga", "Ga", "Ga", "N", "N", "N", "Al", "Al", "Al", "N", "N", "N", "Ga", "Ga", "Ga", "N", "N", "N", "Al", "Al", "Al", "N", "N", "N", "Ga", "Ga", "Ga", "N", "N", "N", "Al", "Al", "Al", "N", "N", "N", "Ga", "Ga", "Ga", "N", "N", "N", "Al", "Al", "Al", "N", "N", "N", "Pt", "Pt", "Hf", "Pt", "Pt", "Hf", "Pt", "Hf", "Pt", "Pt", "Pt", "Pt", "Pt", "Pt", "Hf", "Hf", "Pt", "Pt", "Pt"], "cartesian_positions_angstrom": [[-3.142, 3.641, -15.291], [3.93, 2.27, -15.373], [1.574, 3.648, -15.375], [-0.776, 2.278, -15.375], [-1.546, 3.606, -12.909], [0.801, 2.317, -12.913], [0.748, 4.998, -12.913], [-1.572, 0.914, -13.022], [3.145, 3.632, -10.107], [-4.637, 2.681, -10.508], [1.495, 2.672, -10.507], [-1.578, 2.816, -10.508], [-0.0, 3.631, -9.831], [-3.146, 3.631, -9.828], [-0.0, 3.632, -7.906], [1.572, 0.907, -7.904], [-1.574, 0.908, -7.996], [-1.573, 2.7, -7.28], [1.593, 2.736, -7.28], [-0.022, 5.46, -7.28], [-1.573, 2.714, -5.381], [-0.009, 0.005, -5.381], [1.581, 2.729, -5.381], [-3.146, 3.632, -4.818], [-1.573, 0.908, -4.801], [-0.0, 3.632, -4.818], [-3.145, 3.632, -2.846], [-1.573, 0.908, -2.846], [0.0, 3.632, -2.846], [-1.573, 2.724, -2.178], [0.0, 0.0, -2.178], [1.573, 2.724, -2.178], [-1.573, 2.724, -0.286], [0.0, 0.0, -0.286], [1.573, 2.724, -0.286], [-3.145, 3.632, 0.286], [-1.573, 0.908, 0.286], [0.0, 3.632, 0.286], [-3.145, 3.632, 2.252], [-1.573, 0.908, 2.252], [0.0, 3.632, 2.252], [-1.573, 2.724, 2.919], [0.0, 0.0, 2.919], [1.573, 2.724, 2.919], [-1.571, 2.721, 4.814], [0.003, -0.002, 4.811], [1.576, 2.721, 4.815], [-3.144, 3.628, 5.388], [-1.568, 0.905, 5.387], [0.003, 3.63, 5.382], [0.005, 3.63, 7.342], [-1.561, 0.902, 7.35], [-3.144, 3.621, 7.354], [1.577, 2.72, 7.998], [-1.561, 2.722, 8.004], [0.003, 5.434, 8.027], [1.609, 2.708, 9.884], [-1.57, 2.706, 9.9], [0.008, -0.006, 9.938], [-3.127, 3.615, 10.405], [-1.569, 0.913, 10.428], [0.017, 3.607, 10.521], [1.542, 1.013, 12.507], [-1.659, 0.996, 12.554], [0.156, 3.242, 12.552], [-0.167, 1.172, 14.846], [2.177, 2.529, 14.846], [-2.526, 2.515, 14.946], [-0.184, 3.911, 15.056], [3.718, 2.598, 17.281], [1.367, 3.917, 17.373], [1.362, 1.227, 17.288], [-0.97, 2.573, 17.373], [-0.186, 1.198, 19.71], [2.176, 2.56, 19.712], [-0.187, 3.93, 19.734], [-2.547, 2.567, 19.745], [0.604, 2.562, 22.089], [-1.744, 1.186, 22.111], [-4.131, 2.563, 22.124], [-1.746, 3.944, 22.118]]}}, {"contact_face": "(10-10)", "contact_strains_percent": [1.9, -3.9], "area_angstrom2": 51.4, "formula": "Al30Ga24Hf14N54Pt40", "electron_barrier_eV": 2.51, "hole_barrier_eV": 1.68, "interface_energy_J_per_m2": 2.26, "rough_electron_barrier_at_the_opposite_face_eV": 1.61, "k_mesh": [6, 4, 1], "largest_force_eV_per_angstrom": 0.345, "relaxation_settled": true, "thickest_mixed_layer_angstrom": 0.0, "contact_atoms": 54, "contact_atoms_over_3.6_angstrom_from_the_semiconductors": 40, "structure_from_the_learned_potential": {"lattice_angstrom": [[4.718, 2.724, 0.0], [-4.718, 8.172, 0.0], [0.682, 4.021, 40.465]], "species": ["Pt", "Hf", "Pt", "Pt", "Pt", "Pt", "Hf", "Hf", "Pt", "Pt", "Al", "N", "N", "Al", "Al", "Al", "Al", "Al", "N", "N", "N", "N", "Ga", "Ga", "Ga", "Ga", "N", "N", "N", "Ga", "Ga", "N", "N", "N", "Al", "Al", "Al", "Al", "Al", "Al", "N", "N", "N", "N", "N", "N", "Ga", "Ga", "Ga", "Ga", "Ga", "Ga", "N", "N", "N", "N", "N", "N", "Al", "Al", "Al", "Al", "Al", "Al", "N", "N", "N", "N", "N", "N", "Ga", "Ga", "Ga", "Ga", "Ga", "Ga", "N", "N", "N", "N", "N", "N", "Al", "Al", "Al", "Al", "Al", "Al", "N", "N", "N", "N", "N", "N", "Ga", "Ga", "Ga", "Ga", "Ga", "Ga", "N", "N", "N", "N", "N", "N", "Al", "Al", "Al", "Al", "Al", "Al", "N", "N", "N", "N", "N", "N", "Pt", "Pt", "Hf", "Hf", "Hf", "Pt", "Pt", "Pt", "Pt", "Pt", "Pt", "Pt", "Hf", "Pt", "Pt", "Pt", "Pt", "Pt", "Hf", "Hf", "Pt", "Pt", "Hf", "Pt", "Pt", "Pt", "Pt", "Pt", "Pt", "Hf", "Pt", "Pt", "Pt", "Pt", "Hf", "Hf", "Pt", "Pt", "Hf", "Pt", "Pt", "Pt", "Pt", "Pt"], "cartesian_positions_angstrom": [[0.119, 9.137, -15.047], [-2.255, 7.768, -14.937], [1.215, 4.327, -14.028], [-1.102, 2.99, -13.86], [1.209, 1.713, -13.155], [-1.053, 5.632, -13.156], [3.55, 3.051, -13.151], [1.274, 6.993, -13.155], [-1.062, 8.462, -12.645], [-3.426, 7.098, -12.527], [-1.471, 2.779, -11.167], [1.566, 6.436, -10.838], [3.215, 3.581, -10.839], [-0.112, 5.482, -10.826], [1.548, 2.605, -10.826], [-3.138, 5.601, -10.571], [-4.578, 8.096, -10.569], [-1.612, 8.147, -10.361], [0.016, 3.638, -10.188], [-1.543, 6.32, -9.824], [1.559, 0.947, -9.824], [-0.008, 9.072, -9.777], [0.009, 3.635, -8.208], [1.578, 0.92, -7.92], [-1.558, 6.351, -7.92], [-0.009, 9.072, -7.876], [-1.528, 2.747, -7.376], [1.528, 2.76, -7.33], [0.01, 5.389, -7.33], [1.565, 6.355, -7.702], [3.143, 3.622, -7.703], [-4.714, 8.18, -7.258], [-3.135, 5.444, -7.258], [-1.587, 8.162, -7.244], [1.577, 8.181, -5.344], [-1.574, 8.17, -5.359], [3.171, 5.461, -5.374], [-0.008, 5.423, -5.385], [0.012, -0.004, -5.344], [1.548, 2.727, -5.385], [0.003, 9.08, -4.817], [-3.147, 9.091, -4.825], [1.576, 6.342, -4.87], [-1.562, 6.346, -4.825], [3.137, 3.639, -4.869], [-0.003, 3.628, -4.824], [0.0, 9.08, -2.846], [-3.145, 9.08, -2.846], [1.573, 6.356, -2.846], [-1.573, 6.356, -2.846], [3.145, 3.632, -2.846], [0.0, 3.632, -2.846], [1.573, 8.172, -2.178], [-1.573, 8.172, -2.178], [3.145, 5.448, -2.178], [0.0, 5.448, -2.178], [0.0, 0.0, -2.178], [1.573, 2.724, -2.178], [1.573, 8.172, -0.286], [-1.573, 8.172, -0.286], [3.145, 5.448, -0.286], [0.0, 5.448, -0.286], [0.0, 0.0, -0.286], [1.573, 2.724, -0.286], [0.0, 9.08, 0.286], [-3.145, 9.08, 0.286], [1.573, 6.356, 0.286], [-1.573, 6.356, 0.286], [3.145, 3.632, 0.286], [0.0, 3.632, 0.286], [0.0, 9.08, 2.252], [-3.145, 9.08, 2.252], [1.573, 6.356, 2.252], [-1.573, 6.356, 2.252], [3.145, 3.632, 2.252], [0.0, 3.632, 2.252], [1.573, 8.172, 2.919], [-1.573, 8.172, 2.919], [3.145, 5.448, 2.919], [0.0, 5.448, 2.919], [0.0, 0.0, 2.919], [1.573, 2.724, 2.919], [1.572, 8.172, 4.81], [-1.57, 8.171, 4.813], [3.146, 5.452, 4.817], [0.001, 5.45, 4.813], [0.003, -0.002, 4.817], [1.573, 2.724, 4.808], [0.003, 9.073, 5.394], [-3.139, 9.08, 5.386], [1.568, 6.361, 5.394], [-1.577, 6.353, 5.392], [3.144, 3.63, 5.374], [0.004, 3.637, 5.386], [0.012, 3.643, 7.348], [-3.131, 9.086, 7.348], [-1.58, 6.353, 7.352], [3.133, 3.626, 7.33], [1.563, 6.368, 7.359], [0.005, 9.067, 7.36], [-1.572, 2.726, 7.96], [-4.718, 8.173, 7.961], [1.57, 2.724, 8.027], [-1.566, 8.157, 8.031], [-0.011, 5.463, 8.032], [-3.139, 5.452, 8.068], [-1.531, 2.686, 9.824], [-0.013, 0.056, 9.824], [-1.579, 8.154, 9.933], [1.601, 2.74, 9.959], [-0.018, 5.452, 9.933], [1.565, 8.168, 9.971], [3.163, 3.642, 10.455], [-0.013, 3.639, 10.392], [-3.146, 9.065, 10.392], [-0.017, 9.119, 10.476], [1.599, 6.321, 10.476], [-1.582, 6.351, 10.628], [-0.277, 4.068, 12.459], [-2.906, 8.62, 12.459], [-0.41, 9.714, 12.455], [1.918, 5.682, 12.454], [-1.588, 6.346, 12.798], [-0.442, 1.558, 13.365], [1.955, 2.94, 13.379], [0.766, 7.7, 13.904], [-3.905, 7.641, 14.881], [-1.618, 3.682, 14.883], [-1.575, 8.982, 14.888], [0.711, 5.027, 14.892], [3.121, 3.613, 15.693], [0.76, 2.243, 15.753], [-0.407, 7.019, 16.476], [-2.787, 5.644, 16.476], [1.936, 5.661, 17.337], [-0.413, 9.727, 17.336], [-0.43, 4.308, 17.345], [-2.768, 8.355, 17.345], [-0.431, 1.556, 18.187], [1.955, 2.934, 18.187], [0.758, 7.693, 18.903], [-1.599, 6.331, 19.027], [0.759, 4.979, 19.813], [-1.591, 9.049, 19.813], [-1.605, 3.615, 19.814], [-3.954, 7.683, 19.813], [3.124, 3.607, 20.596], [0.762, 2.247, 20.622], [-2.766, 5.655, 21.464], [-0.431, 7.002, 21.46], [-0.424, 4.296, 22.275], [-2.773, 8.362, 22.275], [1.934, 5.658, 22.298], [-0.413, 9.722, 22.298], [1.944, 2.925, 23.057], [-0.403, 1.571, 23.073], [-1.608, 6.323, 23.999], [0.737, 7.676, 23.989], [-1.598, 3.616, 24.766], [-3.946, 7.685, 24.764], [0.75, 4.976, 24.783], [-1.595, 9.035, 24.782]]}, "structure_relaxed_in_r2scan": {"lattice_angstrom": [[4.718, 2.724, 0.0], [-4.718, 8.172, 0.0], [0.587, 3.965, 40.39]], "species": ["Pt", "Hf", "Pt", "Pt", "Pt", "Pt", "Hf", "Hf", "Pt", "Pt", "Al", "N", "N", "Al", "Al", "Al", "Al", "Al", "N", "N", "N", "N", "Ga", "Ga", "Ga", "Ga", "N", "N", "N", "Ga", "Ga", "N", "N", "N", "Al", "Al", "Al", "Al", "Al", "Al", "N", "N", "N", "N", "N", "N", "Ga", "Ga", "Ga", "Ga", "Ga", "Ga", "N", "N", "N", "N", "N", "N", "Al", "Al", "Al", "Al", "Al", "Al", "N", "N", "N", "N", "N", "N", "Ga", "Ga", "Ga", "Ga", "Ga", "Ga", "N", "N", "N", "N", "N", "N", "Al", "Al", "Al", "Al", "Al", "Al", "N", "N", "N", "N", "N", "N", "Ga", "Ga", "Ga", "Ga", "Ga", "Ga", "N", "N", "N", "N", "N", "N", "Al", "Al", "Al", "Al", "Al", "Al", "N", "N", "N", "N", "N", "N", "Pt", "Pt", "Hf", "Hf", "Hf", "Pt", "Pt", "Pt", "Pt", "Pt", "Pt", "Pt", "Hf", "Pt", "Pt", "Pt", "Pt", "Pt", "Hf", "Hf", "Pt", "Pt", "Hf", "Pt", "Pt", "Pt", "Pt", "Pt", "Pt", "Hf", "Pt", "Pt", "Pt", "Pt", "Hf", "Hf", "Pt", "Pt", "Hf", "Pt", "Pt", "Pt", "Pt", "Pt"], "cartesian_positions_angstrom": [[0.188, 9.188, -14.942], [-2.184, 7.818, -14.766], [1.264, 4.361, -13.928], [-1.052, 3.024, -13.614], [1.32, 1.787, -12.986], [-0.937, 5.697, -12.986], [3.698, 3.024, -13.267], [1.323, 7.137, -13.266], [-0.996, 8.504, -12.499], [-3.347, 7.148, -12.38], [-1.526, 2.751, -10.735], [1.578, 6.374, -10.099], [3.163, 3.628, -10.099], [-0.091, 5.486, -10.6], [1.561, 2.627, -10.6], [-3.159, 5.563, -10.39], [-4.626, 8.103, -10.39], [-1.626, 8.141, -10.224], [0.017, 3.642, -10.04], [-1.566, 6.332, -9.73], [1.555, 0.926, -9.73], [-0.03, 9.063, -9.699], [0.007, 3.636, -8.045], [1.559, 0.928, -7.824], [-1.563, 6.334, -7.824], [-0.007, 9.076, -7.784], [-1.568, 2.726, -7.374], [1.579, 2.775, -7.301], [0.047, 5.428, -7.301], [1.576, 6.348, -8.055], [3.141, 3.638, -8.055], [-4.763, 8.2, -7.245], [-3.144, 5.395, -7.245], [-1.593, 8.16, -7.193], [1.577, 8.145, -5.356], [-1.582, 8.167, -5.326], [3.145, 5.448, -5.432], [0.021, 5.434, -5.395], [-0.021, 0.017, -5.356], [1.572, 2.749, -5.395], [0.006, 9.084, -4.804], [-3.155, 9.097, -4.808], [1.581, 6.338, -4.81], [-1.563, 6.34, -4.808], [3.134, 3.648, -4.81], [-0.01, 3.626, -4.827], [0.0, 9.08, -2.846], [-3.145, 9.08, -2.846], [1.573, 6.356, -2.846], [-1.573, 6.356, -2.846], [3.145, 3.632, -2.846], [0.0, 3.632, -2.846], [1.573, 8.172, -2.178], [-1.573, 8.172, -2.178], [3.145, 5.448, -2.178], [0.0, 5.448, -2.178], [0.0, 0.0, -2.178], [1.573, 2.724, -2.178], [1.573, 8.172, -0.286], [-1.573, 8.172, -0.286], [3.145, 5.448, -0.286], [0.0, 5.448, -0.286], [0.0, 0.0, -0.286], [1.573, 2.724, -0.286], [0.0, 9.08, 0.286], [-3.145, 9.08, 0.286], [1.573, 6.356, 0.286], [-1.573, 6.356, 0.286], [3.145, 3.632, 0.286], [0.0, 3.632, 0.286], [0.0, 9.08, 2.252], [-3.145, 9.08, 2.252], [1.573, 6.356, 2.252], [-1.573, 6.356, 2.252], [3.145, 3.632, 2.252], [0.0, 3.632, 2.252], [1.573, 8.172, 2.919], [-1.573, 8.172, 2.919], [3.145, 5.448, 2.919], [0.0, 5.448, 2.919], [0.0, 0.0, 2.919], [1.573, 2.724, 2.919], [1.572, 8.172, 4.811], [-1.57, 8.171, 4.816], [3.147, 5.45, 4.82], [0.001, 5.45, 4.815], [0.003, -0.0, 4.82], [1.574, 2.724, 4.811], [0.005, 9.075, 5.389], [-3.138, 9.081, 5.383], [1.571, 6.362, 5.389], [-1.576, 6.354, 5.387], [3.144, 3.631, 5.376], [0.005, 3.637, 5.383], [0.013, 3.64, 7.35], [-3.131, 9.085, 7.35], [-1.577, 6.353, 7.35], [3.134, 3.625, 7.34], [1.57, 6.37, 7.356], [0.011, 9.069, 7.357], [-1.57, 2.727, 7.96], [-4.714, 8.172, 7.962], [1.568, 2.721, 8.025], [-1.56, 8.159, 8.017], [-0.004, 5.464, 8.016], [-3.137, 5.452, 8.06], [-1.528, 2.688, 9.836], [-0.008, 0.056, 9.838], [-1.58, 8.165, 9.916], [1.601, 2.739, 9.963], [-0.008, 5.444, 9.915], [1.562, 8.165, 9.971], [3.162, 3.642, 10.432], [-0.013, 3.648, 10.403], [-3.137, 9.059, 10.403], [-0.021, 9.121, 10.482], [1.599, 6.316, 10.481], [-1.572, 6.355, 10.597], [-0.311, 4.074, 12.477], [-2.915, 8.584, 12.477], [-0.402, 9.663, 12.476], [1.881, 5.71, 12.474], [-1.579, 6.349, 12.726], [-0.466, 1.543, 13.372], [1.947, 2.936, 13.393], [0.752, 7.693, 13.928], [-3.928, 7.63, 14.881], [-1.643, 3.672, 14.88], [-1.584, 8.978, 14.887], [0.697, 5.027, 14.887], [3.108, 3.605, 15.711], [0.744, 2.24, 15.757], [-0.413, 7.02, 16.488], [-2.806, 5.639, 16.488], [1.931, 5.639, 17.358], [-0.437, 9.74, 17.358], [-0.447, 4.31, 17.338], [-2.777, 8.345, 17.339], [-0.449, 1.551, 18.215], [1.946, 2.934, 18.213], [0.75, 7.691, 18.918], [-1.61, 6.328, 19.053], [0.745, 4.972, 19.833], [-1.607, 9.046, 19.833], [-1.616, 3.612, 19.833], [-3.965, 7.681, 19.833], [3.111, 3.606, 20.614], [0.751, 2.243, 20.66], [-2.769, 5.659, 21.477], [-0.448, 6.999, 21.466], [-0.436, 4.293, 22.306], [-2.785, 8.362, 22.306], [1.917, 5.66, 22.279], [-0.425, 9.716, 22.28], [1.928, 2.922, 23.101], [-0.418, 1.568, 23.116], [-1.618, 6.323, 24.076], [0.717, 7.671, 24.014], [-1.62, 3.603, 24.77], [-3.975, 7.682, 24.771], [0.75, 4.98, 24.801], [-1.597, 9.045, 24.801]]}}], "notes_on_the_results": {"notes": ["the search could add or remove atoms at the chemical potentials given, as if from a reservoir, and the interface energy includes what that gained; had the two crystals been their only source, with pure elements left over or the alloy's proportions shifted, the same cells would give 2.30 J/m², or less if those elements reacted in turn"]}, "run_times": ["structure search with the learned potential PET-MAD, 2 runs (81 to 162 atoms): 695 to 844 s each on 16 vCPUs (AMD EPYC).", "r²SCAN relaxation in our DFT code, 2 runs (81 to 162 atoms): 140 to 663 s each on 16 vCPUs (AMD EPYC).", "r²SCAN single point in our DFT code (81 atoms): 245 s on 16 vCPUs (AMD EPYC).", "r²SCAN single point in our DFT code (162 atoms): 349 s on 16 vCPUs (AMD EPYC)."]}